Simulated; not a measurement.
{"step": "CH2OH* → CHOH* + H*", "face": "NiAl(100)", "about": "Part of a network of reactions for the thermal atomic layer deposition of NiAl on itself. The slab was cut from the crystal at rev-vdW-DF2's lattice (a = 2.881 Å), and is 8.6 Å thick, with its lowest 57% of atoms held and Al outermost. In rev-vdW-DF2 its surface energy is 26% above that of the lowest face that was tried, (110), at chemical potentials midway between those of the film's equilibria with its two neighbouring solids. In rev-vdW-DF2's tests of this slab with Cl, CO and an adatom, a finer k-mesh than the energies' moved an energy of adsorption by up to 0.02 eV (1.4%), a wider cell (where the site was the same) by 0.007 eV (0.4%), and more held layers by 0.03 eV (1.9%), where the percentages are of those energies' mean size.", "method": "Plane-wave PAW DFT in our DFT code. rev-vdW-DF2 made the structures and vibrations, from starts that learned potentials proposed, and r²SCAN+rVV10, optB88-vdW and RPBE are single points on those structures. optB88-vdW is close kin to rev-vdW-DF2, so their agreement shows little, and RPBE has no dispersion, so it binds large fragments too weakly. A star marks what is adsorbed. Each fragment is alone in its cell on a clean face, where a film that grows is crowded and rough. Energies are electronic, with no zero-point energy unless they say so. The slab is Al48Ni36, with its lowest 48 atoms held, in a cell of 1.00 nm² by 25 Å, with a dipole correction. Its k-mesh is 2×2 shifted for structures and 3×3 shifted for energies, which are extrapolated from a Gaussian smearing of 0.2 eV. Each energy had a search for lower electronic states. rev-vdW-DF2's also tested for a magnet, and the other methods have spin only where it found one. Wavenumbers are with the slab held still, so by the reduced mass the stretch of a bond to one of its atoms is too low, by up to about half where that atom is much the lighter. Reactants and products are each at their lowest found, and apart, from runs that aren't among those timed here. Atoms count as bonded within 1.22 times the sum of their covalent radii plus 0.1 Å, and hollows of different stacking aren't told apart.", "search": "The learned potential PET-MAD began 18 scans and 40 guesses with the bonds half made, and refined the lowest, which it also tried at 24 other places. Another learned potential climbed from 32 copies of the lowest tops. DFT tried 3 of the lowest paths, and a lower one may exist. Moves between sites and conformers are taken to be faster than the step. One calculator jumped between all these structures, which is the likely cause of any warning on its trajectory's energy.", "known_errors": ["Against 15 barriers of small molecules on Ru, Rh, Ir and NiAl, derived from measurements (three are those of functionals that match molecular beams, one of them RPBE), the mean absolute error was 0.41 eV (46% of the mean size) in rev-vdW-DF2, 0.50 (55%) in r²SCAN+rVV10, 0.35 (39%) in optB88-vdW and 0.16 (18%) in RPBE. On average rev-vdW-DF2 put the 7 from the gas 0.56 eV (77%) too low, the 5 splittings on the surface 0.29 eV (31%) too low and the 3 recombinations 0.28 eV (22%) too high. In rev-vdW-DF2, 29 differences between them of over 0.2 eV (0.87 on average) were 58% off, and 86% had the right sign. So rev-vdW-DF2 missed our pass mark (0.2 eV and 25%, with differences under 50% off and 85% right in sign). RPBE met it. Trends between faces are barely tested. No measured case had a halogen, a precursor or a large ligand, or was on Mo or a silicide.", "A random 162 steps were searched again on PET-MAD alone, about three times as hard and from another seed. In rev-vdW-DF2 its top was over 0.1 eV lower (about 14% of a typical barrier) in 24, and that much higher in 11. Only 10 of the lower ones were converged saddles that lead to the products, and those were at most 0.5 eV lower.", "As a test of the program alone, VASP made r²SCAN+rVV10 single points on the same structures for 1099 steps of smaller fragments without spin. Its barriers differed from our DFT code's by a mean 0.004 eV (0.6% of their mean size), and by at most 0.03."], "outcome": "The top is a saddle that was converged on DFT's forces, with a negative curvature along its mode. DFT relaxations from its two sides gave the structures before and after it. Those could stop at 0.05 eV/Å, so either may be a shelf and no true minimum.", "top_above_the_reactants_eV": {"rev-vdW-DF2": 1.5, "r²SCAN+rVV10": 1.68, "optB88-vdW": 1.51, "RPBE": 1.43, "range": "0.25 eV, 16% of their mean size (0.18 eV without RPBE)"}, "reaction_energy_eV": {"rev-vdW-DF2": 0.27, "r²SCAN+rVV10": 0.34, "optB88-vdW": 0.21, "RPBE": 0.36, "range": "0.15 eV, 51% of their mean size (0.13 eV without RPBE)", "signs": "agree"}, "rates": {"about": "By transition-state theory, at kT/h over the highest in free energy of the top and the two sides, with no tunnelling, diffusion or count of equivalent paths. Where two fragments meet, a constant is per site, and is to be multiplied by both coverages. The adsorbate's atoms vibrate harmonically on a rigid slab, with imaginary modes and those under 50 cm⁻¹ raised to that, which understates the entropy of what is loosely bound.", "°C": [200, 300, 400], "forward": {"rev-vdW-DF2_zero_point_change_to_the_top_eV": -0.17, "rev-vdW-DF2_prefactor_over_the_top_at_300_°C_per_s": "1.6e+13", "log10_rate_constant_per_s": {"rev-vdW-DF2": [-1.0, 1.6, 3.3], "r²SCAN+rVV10": [-3.0, -0.1, 1.9], "optB88-vdW": [-1.1, 1.5, 3.3], "RPBE": [-0.3, 2.1, 3.8], "range": [2.7, 2.2, 1.9], "range_without_RPBE": [2.0, 1.7, 1.4]}}, "backward": {"rev-vdW-DF2_zero_point_change_to_the_top_eV": -0.02, "rev-vdW-DF2_prefactor_over_the_top_at_300_°C_per_s": "3.5e+13", "log10_rate_constant_per_s": {"rev-vdW-DF2": [0.7, 2.9, 4.5], "r²SCAN+rVV10": [-0.7, 1.8, 3.6], "optB88-vdW": [-0.2, 2.3, 4.0], "RPBE": [2.3, 4.3, 5.7], "range": [3.0, 2.5, 2.1], "range_without_RPBE": [1.4, 1.1, 0.9]}}}, "in_rev-vdW-DF2": {"apart": {"CH2OH*": "C to 1 Al; O to 1 Al", "CHOH*": "C to 2 Al; O to 1 Al", "H*": "H to 1 Al"}, "along_the_path": {"before": {"eV_against_the_top_on_the_structures_mesh": -1.51, "parting_C1–H3_Å": 1.1, "bonded": "C to 1 Al; O to 1 Al"}, "top": {"eV_against_the_top_on_the_structures_mesh": 0.0, "parting_C1–H3_Å": 2.02, "bonded": "C to 1 Al; H to 1 Al"}, "after": {"eV_against_the_top_on_the_structures_mesh": -0.78, "parting_C1–H3_Å": 4.32, "bonded": "C to 2 Al; H to 1 Al"}}, "at_the_top": {"bonds_to_the_slab_Å": {"C1–Al(s)": [2.02], "H3–Al(s)": [1.65]}, "own_bonds_Å": {"C1–H2": 1.1, "C1–O4": 1.32, "O4–H5": 1.0}, "bader_charge_e": -1.06, "bader_charges_e": {"C1": 0.08, "H2": 0.06, "H3": -0.62, "O4": -1.07, "H5": 0.5}, "work_function_eV": {"clean": 4.22, "with_it": 4.26}, "largest_move_of_a_slab_atom_Å": 0.12, "wavenumbers_cm-1": "428i 77 103 244 269 469 524 608 913 1176 1230 1380 1620 2973 3071", "structure_Å": "C1 0.00 0.00 2.00; H2 -0.63 0.71 2.56; H3 1.07 1.69 1.72; O4 0.77 -0.66 2.85; H5 1.34 -1.31 2.34; Al(s) -0.31 -0.46 0.06; Al(s) 1.27 1.91 0.10"}}, "run_times": ["a search for a fragment's poses with the learned potential PET-MAD (89 atoms): 220 s on 16 vCPUs (AMD EPYC).", "a search for a step's saddles with the learned potential PET-MAD (89 atoms): 1,171 s on 16 vCPUs (Intel Xeon).", "rev-vdW-DF2 search for a saddle and its ends in our DFT code, with the learned potential PET-MAD choosing the steps (89 atoms): 861 s on 16 vCPUs (AMD EPYC).", "rev-vdW-DF2 relaxation of a slab in our DFT code (84 atoms): 53 s on 16 vCPUs (Intel Xeon).", "rev-vdW-DF2 single point on a slab in our DFT code, with a search for lower electronic states, 3 runs (84 to 89 atoms): 25 to 516 s each on 16 vCPUs (AMD EPYC, Intel Xeon).", "r²SCAN+rVV10 single point on a slab in our DFT code, with a search for lower electronic states, 2 runs (84 to 89 atoms): 112 to 214 s each on 16 vCPUs (AMD EPYC, Intel Xeon).", "optB88-vdW single point on a slab in our DFT code, with a search for lower electronic states, 2 runs (84 to 89 atoms): 37 to 62 s each on 16 vCPUs (AMD EPYC, Intel Xeon).", "RPBE single point on a slab in our DFT code, with a search for lower electronic states, 2 runs (84 to 89 atoms): 58 to 131 s each on 16 vCPUs (Intel Xeon).", "searches for saddles and their ends with a learned potential, and not DFT (89 atoms): 7 s on one shared H100.", "rev-vdW-DF2 force constants of an adsorbate by finite differences in our DFT code (89 atoms): 312 s on 16 vCPUs (AMD EPYC)."]}